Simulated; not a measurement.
{"formula": "ZrSnSe3S", "space_group": "Pmn2_1", "property": "one free layer's structure and bands, and the energy to peel it off the crystal", "method": {"name": "r²SCAN+rVV10, with HSE06 for the gap that is marked so", "program": "dft", "known_error": "In our tests its exfoliation energies lay within the wide scatter of measurements for three crystals and 35% under the one measurement for a fourth, the gaps of 11 monolayers were on average a fifth narrower than tunnelling spectra give on a substrate (which itself narrows them), and the ionisation energies of three dichalcogenides were within 0.15 eV of the usual values on a substrate, so that with the narrow gaps their affinities came out 0.4 to 0.6 eV too large, while wide-gap BN's ionisation energy was 1.5 eV too small. Those tests were all without HSE06."}, "notes": ["The layer is polar, so its ionisation energies and affinities are for its lower face and then its upper one, by the heights in its structure.", "The layer's other figures leave out spin–orbit coupling.", "The shortest contact between the crystal's layers is Se–Se.", "The layer was relaxed with about 14 Å of vacuum between its images, keeping its symmetry, and wasn't tested for distortions or unstable vibrations. Its cell is converged to about 0.3% by its stress, with any steps made between relaxations in fixed cells.", "The space group and the ground state are the bulk crystal's, as are the sizes of the errors in the later notes, though their warnings about the method hold for the layer too."], "caution": "Some of these results are doubtful; see the notes after them.", "structure": {"free_layer": {"layer_group_in_its_standard_setting": "pm11", "cell": {"a": 3.757, "b": 6.654, "gamma": 90.0}, "columns": ["element", "x", "y", "height_Å"], "atoms": [["Zr", 0.0, 0.0792, 0.194], ["Sn", 0.5, 0.568, -0.14], ["Se", 0.0, 0.7539, -1.565], ["Se", 0.5, 0.2305, -1.55], ["Se", 0.0, 0.4328, 1.565], ["S", 0.5, 0.9204, 1.468]], "relaxed_in": "r²SCAN+rVV10"}, "bulk_crystal": {"cell": {"a": 3.757, "b": 6.654, "c": 12.349}, "sites": [["Zr", "2a", 0, 0.0731, 0], ["Sn", "2a", 0, 0.4392, 0.4728], ["Se", "2a", 0, 0.4261, 0.1111], ["Se", "2a", 0, 0.7475, 0.8572], ["Se", "2a", 0, 0.7767, 0.3587], ["S", "2a", 0, 0.0866, 0.6029]], "relaxed_in": "r²SCAN+rVV10", "starting_structure": "a calculated one from the Open Quantum Materials Database"}}, "values": {"exfoliation_energy_meV_per_Å2": 16.9, "exfoliation_energy_meV_per_atom": 70, "layer_band_gap_eV": 0.12, "layer_gap_is_direct": false, "layer_least_direct_gap_eV": 0.82, "layer_valence_top_at": "Γ", "layer_conduction_bottom_at": "S", "layer_band_gap_hse06_eV": 0.52, "layer_band_gap_with_spin_orbit_eV": 0.06, "layer_ionisation_energy_eV": [6.27, 6.22], "layer_electron_affinity_eV": [6.15, 6.1], "layer_step_in_vacuum_level_eV": 0.05, "layer_magnetic_order": "none", "layer_thickness_between_outermost_nuclei_Å": 3.13, "layer_strain_when_freed_percent": 0.0, "layer_spacing_in_the_crystal_Å": 6.17, "shortest_contact_between_layers_Å": 3.75}, "ground_state": {"method": "r²SCAN+rVV10", "program": "dft", "energy_above_hull_meV_per_atom": 74, "magnetic_order": "none"}, "notes_on_the_results": {"notes": ["Where the edges lie is less sure than the gap, since other valleys may come close.", "In HSE06, by the DFT code, at the same positions and without spin–orbit coupling or a dipole correction, the layer's gap is 0.52 eV, indirect by 0.72 eV. The crystal's gap in HSE06 is 0.44 eV.", "In the DFT code's r²SCAN+rVV10, with no dipole correction, the layer's gap is 0.06 eV with spin–orbit coupling and 0.12 eV without.", "The remaining notes are on the crystal's structure and ground state.", "In r²SCAN+rVV10, a gap as narrow as this crystal's is often half the real one, or less.", "Spin–orbit coupling takes the ground state's density of states at the Fermi level from 0.00 to 0.04 per eV per atom."]}, "run_times": {"this_property": ["r²SCAN+rVV10 single point, 9 runs: from 22 s (6 atoms, 135 k-points, spin-polarised, cell with vacuum) to 77 s (12 atoms, 810 k-points) on 16 vCPUs, summing to 7.1 min.", "r²SCAN+rVV10 single point, 3 runs (6 atoms): from 12 s (30 k-points) to 23 s (135 k-points, cell with vacuum) on 4 vCPUs (AMD EPYC), summing to 49 s.", "r²SCAN+rVV10 relaxation in a fixed cell, 3 runs (6 atoms, 135 k-points, cell with vacuum): from 12 s (4 steps) to 17 s (7 steps) on 16 vCPUs (AMD EPYC), summing to 43 s.", "r²SCAN+rVV10 single point with band energies, 2 runs (6 atoms, 40 k-points, bands at 83 k-points, cell with vacuum): 8 to 10 s each on 16 vCPUs (AMD EPYC).", "r²SCAN+rVV10 single point with band energies, 2 runs (6 atoms, 40 k-points, bands at 15 k-points, cell with vacuum): 16 to 17 s each on 4 vCPUs (AMD EPYC).", "HSE06 single point with band energies (6 atoms, 32 k-points, bands at 1 k-point, cell with vacuum): 12 s on 32 vCPUs (AMD EPYC).", "HSE06 single point with band energies, 2 runs (12 atoms, 48 k-points): 25 s (bands at 1 k-point) and 43 s (bands at 4 k-points) on 16 vCPUs (AMD EPYC).", "r²SCAN+rVV10+SOC single point with band energies (6 atoms, 30 k-points, bands at 12 k-points): 12 s on 16 vCPUs (AMD EPYC).", "Together these used 2.7 vCPU-hours."]}}